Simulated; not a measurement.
{"series": "Loss of I from InIZ2 as a radical, in the gas", "what_changes": "the ligand Z, which stays", "about": "These values are gathered from the members' own records, and the series may have further members that aren't given here. A pair of members is compared in the methods that have both. The methods disagree on it if two put it in opposite orders, each by more than any stated margin, and it's otherwise too close to tell if one is within that margin. Signs are counted likewise. A percentage is null where the mean size is within the margin. Agreement between methods doesn't show that they're right.", "quantities": [{"quantity": "the reaction's enthalpy at 298 K, in kJ/mol", "methods_and_checks": ["Single points, in Gaussian bases, on PBE0-D3(BJ) structures, with shared vibrational and spin–orbit terms. CCSD(T) is in a triple-zeta basis, with MP2's correction to quadruple zeta. A member may never have been made. The check that follows covers only the members that are marked as within it. On 36 measured main-group bond enthalpies (nearly all to H, halogens or alkyls, and none of them to Ga or In), ωB97M-V is off by a mean of 10 kJ/mol (3.1%), and passes the marks that were set beforehand."], "members": [{"member": "InH2I (Z = H)", "ωB97M-V": 289.6, "PBE0-D3(BJ)": 296.4, "r²SCAN-D4": 292.6, "ωB97M(2)": 301.4, "CCSD(T)": 298.1}, {"member": "InMe2I (Z = Me)", "ωB97M-V": 299.7, "PBE0-D3(BJ)": 306.1, "r²SCAN-D4": 301.7, "ωB97M(2)": 311.8, "CCSD(T)": 308.5}, {"member": "InCl2I (Z = Cl)", "ωB97M-V": 246.1, "PBE0-D3(BJ)": 250.3, "r²SCAN-D4": 246.1, "ωB97M(2)": 258.7, "CCSD(T)": 254.9}, {"member": "InI3 (Z = I)", "ωB97M-V": 238.6, "PBE0-D3(BJ)": 242.4, "r²SCAN-D4": 237.5, "ωB97M(2)": 253.2, "CCSD(T)": 247.1}], "agreement": {"margin": 4.0, "all methods": {"on_each_member's_sign": {"agree": 4, "disagree": 0}, "on_each_pair's_order": {"agree": 6, "disagree": 0}}, "PBE0-D3(BJ) against ωB97M-V": {"on_each_member's_sign": {"agree": 4, "disagree": 0}, "on_each_pair's_order": {"agree": 6, "disagree": 0}, "mean_difference": 5.3, "mean_absolute_difference_as_percent_of_the_mean_size": 2.0, "mean_absolute_difference_in_changes_between_members_as_percent_of_their_mean_size": 4.9}, "r²SCAN-D4 against ωB97M-V": {"on_each_member's_sign": {"agree": 4, "disagree": 0}, "on_each_pair's_order": {"agree": 6, "disagree": 0}, "mean_difference": 0.975, "mean_absolute_difference_as_percent_of_the_mean_size": 0.6, "mean_absolute_difference_in_changes_between_members_as_percent_of_their_mean_size": 6.3}, "ωB97M(2) against ωB97M-V": {"on_each_member's_sign": {"agree": 4, "disagree": 0}, "on_each_pair's_order": {"agree": 6, "disagree": 0}, "mean_difference": 12.8, "mean_absolute_difference_as_percent_of_the_mean_size": 4.8, "mean_absolute_difference_in_changes_between_members_as_percent_of_their_mean_size": 3.9}, "CCSD(T) against ωB97M-V": {"on_each_member's_sign": {"agree": 4, "disagree": 0}, "on_each_pair's_order": {"agree": 6, "disagree": 0}, "mean_difference": 8.65, "mean_absolute_difference_as_percent_of_the_mean_size": 3.2, "mean_absolute_difference_in_changes_between_members_as_percent_of_their_mean_size": 0.5}}}, {"quantity": "the length of the bond that breaks, in Å", "methods_and_checks": ["Relaxed in PBE0-D3(BJ), in the DFT code. On 33 measured gas-phase bond lengths, PBE0-D3(BJ) is off by a mean of 0.009 Å (0.5%), and passes the marks that were set beforehand."], "members": [{"member": "InH2I (Z = H)", "PBE0-D3(BJ)": 2.674}, {"member": "InMe2I (Z = Me)", "PBE0-D3(BJ)": 2.706}, {"member": "InCl2I (Z = Cl)", "PBE0-D3(BJ)": 2.619}, {"member": "InI3 (Z = I)", "PBE0-D3(BJ)": 2.639}]}]}